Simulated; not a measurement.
{"title": "the first reaction of H• near the Ge–Ge back bond of (*Ge)₂(*SiH)GeH, on Si₀.₅Ge₀.₅(100)-(2×1), with one H on each dimer atom", "sort": "an etchant's first reaction at a bond", "process": "chemical etching, by neutral molecules or atoms in a vacuum, with no ions, light or solvent", "equation": "the surface + H(g) → H (on its neighbour Ge44), with the surface's Ge36–Ge44 parted", "notation": "A star marks an atom that is bound to the rest of the solid, a dot a dangling bond, and (g) one molecule or atom in the gas.", "surface": "Si₀.₅Ge₀.₅(100)-(2×1), with one H on each dimer atom.", "molecules": ["H, hydrogen atom"], "method": {"slab": "The slab was cut from the bulk crystal, with 7 atomic layers and an H-capped back. The lowest 2 layers and their H are held. For this record DFT relaxed all but the 32 held atoms of the slab's 80 (Ge₂₈Si₂₈H₂₄), in a periodic cell of 11.07 by 11.07 Å at 90° (1.22 nm²) that is 22.5 Å high.", "dft": "Plane-wave PAW DFT, with a cutoff of 510 eV (around which the plane waves fade out), a 2×2 mesh of k-points shifted from Γ by 0.5 and 0.5 of a step, Gaussian smearing of 0.01 eV and a dipole correction. Each gas is one molecule in a box, at the same cutoff. Structures were converged on r²SCAN+rVV10's own forces, to 0.03 eV/Å unless a doubt says otherwise, by our optimiser, in which a learned potential only chooses the next point. Each energy is then a single point with a search for lower electronic states, magnetic ones included. The values in HSE06-D3(BJ), rev-vdW-DF2 and RPBE are such single points on r²SCAN+rVV10's structures, and not those methods' own minima or saddles. RPBE has no dispersion term, so can put a state that dispersion binds, as it does a large adsorbed molecule, far too high.", "search": "Paths were searched with the potential PET-MAD (PET-MAD-S 1.6, learned from r²SCAN without spin), with D3(BJ) added. From 3 choices of reacting atoms it relaxed 80 poses with the bonds half made, tried to climb from 7 of them to saddles, and drove the bonds from 10 other starts, and found 5 paths, repeats included. The choices were of these sorts: at the reacting atom; at its neighbour. One of the lowest paths was then tried in DFT. A lower path, or another reaction altogether, may exist. Any barrier between the gas and the path's start wasn't searched for in DFT. Beside those counts, a second search from 26 new starts, with another learned potential, offered DFT no further path. Paths that begin after some other reaction were refused.", "clusters": "A value “on a cluster” is the slab's in HSE06-D3(BJ), plus the named method's less HSE06-D3(BJ)'s on H19Ge7Si3, which is cut from each structure around the reacting atoms, with H on its 14 cut bonds. A gas is its own cluster. Those runs are the DFT code's, all-electron and scalar-relativistic, with the functionals in x2c-TZVPPall with added diffuse functions, and with no counterpoise correction. Whatever the cluster leaves out, such as most of a molecule's binding by dispersion, stays the hybrid's. As a test of the cut, the change from r²SCAN+rVV10 to HSE06-D3(BJ) in the reaction energy differs by 0.01 eV between cluster and slab, or 1% of that value.", "zero_point_terms": "They are harmonic, from the vibrations of 8 atoms at and around the reacting bonds, with all the others held.", "warnings": "The optimiser's points go through the program's interface for dynamics, which can warn of a trajectory's energy whenever the search jumps to an unrelated structure. A real change of electronic state at a given structure shows against its single point, and is then listed as a doubt."}, "known_errors": ["For five abstractions of H from silanes and germane by H or Br atoms in the gas, whose measured activation energies are 0.03 to 0.22 eV, r²SCAN+rVV10 and HSE06-D3(BJ) gave no barrier, and CCSD(T) on r²SCAN+rVV10's paths was 67% too low, so all missed our mark. The highest step of one atom's removal didn't predict the measured activation energies of eight whole etches of Si and SiO₂, and missed our mark. Three of those, all by halogens or their atoms, had a stage for which no path to a stable product was found, and the other five were off by 0.8 eV on average (about 80%).", "In a random 44 steps with a whole barrier, a harder search from another seed moved that by a mean 0.04 eV (3%), and lowered no highest saddle by over 0.05 eV, but in two it found only a barrier 0.3 or 0.5 eV (5 or 48%) higher. Of eight with a partial or stray path, it lowered one by 1.05 eV (75% of those barriers' mean). Of 11 with no barrier, it gave a saddle in one. ", "Energies are electronic ones, extrapolated to no smearing, with no zero-point, thermal or entropy terms and no spin–orbit coupling. They hold for this slab and coverage, and the slab's size wasn't varied for this case.", "Only this bond was searched, so the etchant may react more easily at another. "], "doubts": ["Semilocal DFT spreads an unpaired electron too widely, which usually lowers a radical's barriers, and can remove them.", "The alloy is one random arrangement, with each layer half Ge and every dimer Si–Ge, whereas Ge gathers at a real face.", "Some of these results are doubtful; see the notes after them."], "reacting_bonds": {"mechanism_searched": "A search for the cleavage of just this bond found no path from the whole etchant and surface. So this one asked only for the radical's binding to either of its atoms, and the equation tells what followed. A further try then did find a path for that cleavage, which has a record of its own.", "how_the_search_began": "at its neighbour", "bonds_to_form": ["Ge44–H81"]}, "outcome": "No barrier was found along this path. DFT followed it downhill to the reacted state. It starts 0.11 eV below the reactants apart, with the gas's nearest atom 2.5 Å from one of the surface's.", "values": [{"quantity": "barrier from the path's start to its end", "definition": "No saddle was found, in r²SCAN+rVV10. The other methods didn't test that.", "eV": {"r²SCAN+rVV10": 0.0}}, {"quantity": "reaction energy", "definition": "The energy of the path's end less that of the reactants apart. It's negative where the step releases energy. The product is the minimum in which this path ends, and may not be the lowest.", "eV": {"r²SCAN+rVV10": -1.03, "HSE06-D3(BJ)": -0.94, "rev-vdW-DF2": -1.17, "RPBE": -0.96, "ωB97M-V on a cluster": -1.0}, "agreement": "The slab's 3 methods with dispersion agree on the sign, and span 0.23 eV, or 22% of r²SCAN+rVV10's value. RPBE, without dispersion, has the same sign as r²SCAN+rVV10.", "zero_point_term_to_add_eV": {"r²SCAN+rVV10": 0.18}}], "states": {"about": "All of these are r²SCAN+rVV10's, unless a key names another method. An atom's number is its place in the cell, and a bonded neighbour is any atom within about 1.3 times the sum of the covalent radii, which at a saddle can be a mere contact. Energies count from the surface before the step, with any arriving gas far away. Stiff vibrations are the harmonic ones above 1300 cm⁻¹, of the atoms around the reacting bonds alone. Bader's charges are left out where their basins were doubtful, and on a slab with covalent bonds between like atoms, where their signs can mislead. Löwdin's are on another scale, and are too positive by the electrons that their orbitals miss, as their mean shows. Atoms' moments are Hirshfeld's. A slab's gap and edges are those of the whole thin slab at its k-points, surface states and underside included, so they aren't the material's own. Those points omit Γ, so they can overstate even the slab's gap, and serve only to compare states. The dipole is the whole cell's, and is positive where its positive end is on top.", "in_order": [{"state": "the surface before the step", "is": "a minimum", "stiff_vibrations_per_cm": [2055, 2159], "bonded_neighbours_Å": {"Ge44": "Si51 2.39, Ge36 2.43, Ge52 2.44, Ge39 2.46"}, "loewdin_charges_e": {"Ge44": -0.01, "mean of all atoms": 0.03}, "gap_eV": {"r²SCAN+rVV10": 1.68, "HSE06-D3(BJ)": 2.07}, "band_edges_from_the_vacuum_eV": {"r²SCAN+rVV10": {"highest_filled": -5.06, "lowest_empty": -3.38}, "HSE06-D3(BJ)": {"highest_filled": -5.27, "lowest_empty": -3.2}}, "dipole_e_Å": 0.01}, {"state": "the arriving gas", "is": "an atom of H", "bonded_neighbours_Å": {"H81": "none"}, "loewdin_charges_e": {"H81": 0.0, "mean of all atoms": 0.0}, "moments_muB": {"molecule": 1.0, "H81": 1.0}}, {"state": "the path's start", "is": "no minimum, but the point from which DFT's free relaxation began, as the potential's search placed it", "energy_eV": -0.11, "lengths_Å": {"Ge44–H81": 3.27}}, {"state": "the path's end", "is": "a minimum", "energy_eV": -1.03, "lengths_Å": {"Ge44–H81": 1.56}, "stiff_vibrations_per_cm": [1926, 2039, 2147], "bonded_neighbours_Å": {"Ge44": "H81 1.56, Si51 2.41, Ge52 2.45, Ge39 2.49", "H81": "Ge44 1.56"}, "loewdin_charges_e": {"Ge44": 0.04, "H81": -0.05, "mean of all atoms": 0.03}, "moments_muB": {"cell": 1.0, "Ge36": 0.44}, "gap_eV": {"r²SCAN+rVV10": 0.67, "HSE06-D3(BJ)": 0.98}, "dipole_e_Å": -0.04, "other_bonds_since_the_reactants": "Ge36–Ge44 parted"}]}, "structures": {"about": "Positions in Å of the reacting groups and the atoms that hold them, with the vacuum along +z. The minima and saddles are r²SCAN+rVV10's. The slab is periodic in its plane, so two bonded atoms may be printed a cell apart.", "the path's start": "Ge36 5.53 2.78 12.37; Ge39 8.34 0.00 12.64; Ge44 6.83 1.44 13.94; Si51 4.98 0.46 15.11; Ge52 7.78 3.34 15.16; H81 7.68 0.60 16.98", "the path's end": "Ge36 5.53 2.78 12.35; Ge39 8.32 0.01 12.66; Ge44 7.18 1.09 14.60; Si51 4.94 0.43 15.18; Ge52 7.80 3.38 15.22; H81 7.98 0.31 15.70"}, "notes_on_the_results": {"doubts": ["By the path's end, Ge36–Ge44 parted too. The search didn't ask for that, and the energies include it."]}, "run_times": ["search for the step's paths with the learned potential PET-MAD and D3(BJ), 2 runs (81 atoms): 310 to 1,014 s each on 16 vCPUs (AMD EPYC, Intel Xeon).", "starts for a second search with the learned potential PET-MAD and D3(BJ), 2 runs (81 atoms): 103 to 180 s each on 8 vCPUs (AMD EPYC).", "searches for saddles and their ends with a learned potential, and not DFT, 2 runs (81 atoms): 7 to 38 s each on one shared H100.", "r²SCAN+rVV10 relaxation, with the learned potential PET-MAD choosing the steps, 8 runs (80 to 81 atoms): 28 to 1,140 s each on 16 vCPUs (AMD EPYC, Intel Xeon).", "r²SCAN+rVV10 single point, with a search for lower electronic states, 12 runs (80 to 81 atoms): 54 to 499 s each on 16 vCPUs (AMD EPYC, Intel Xeon).", "r²SCAN+rVV10 relaxation of a molecule in the DFT code, with the learned potential PET-MAD choosing the steps (1 atoms): 36 s on 8 vCPUs (AMD EPYC).", "r²SCAN+rVV10 single point of a molecule in the DFT code, with a search for lower electronic states (1 atoms): 39 s on 8 vCPUs (AMD EPYC).", "r²SCAN+rVV10 search for saddles and their ends in the DFT code, with the learned potential PET-MAD choosing the steps, 2 runs (81 atoms): 1,190 to 2,748 s each on 16 vCPUs (AMD EPYC, Intel Xeon).", "search for the lowest product with the learned potential PET-MAD and D3(BJ) (81 atoms): 299 s on 16 vCPUs (AMD EPYC).", "rev-vdW-DF2 single point of a molecule in the DFT code, with a search for lower electronic states (1 atoms): 11 s on 8 vCPUs (AMD EPYC).", "RPBE single point of a molecule in the DFT code, with a search for lower electronic states (1 atoms): 8 s on 8 vCPUs (AMD EPYC).", "HSE06-D3(BJ) single point of a molecule in the DFT code, with a search for lower electronic states (1 atoms): 8 s on 8 vCPUs (AMD EPYC).", "rev-vdW-DF2 single point, with a search for lower electronic states, 5 runs (80 to 81 atoms): 64 to 157 s each on 16 vCPUs (AMD EPYC, Intel Xeon).", "RPBE single point, with a search for lower electronic states, 5 runs (80 to 81 atoms): 58 to 106 s each on 16 vCPUs (AMD EPYC).", "HSE06-D3(BJ) single point, with a search for lower electronic states, 4 runs (80 to 81 atoms): 15 to 19 s each on one H200.", "r²SCAN+rVV10 force constants by finite differences in the DFT code, 5 runs (80 to 81 atoms): 361 to 2,735 s each on 16 vCPUs (AMD EPYC, Intel Xeon).", "r²SCAN+rVV10 force constants by finite differences in the DFT code (1 atoms): 29 s on 8 vCPUs (AMD EPYC).", "single points of a molecule or a capped cluster in HSE06-D3(BJ), ωB97M-V, r²SCAN+rVV10, in a triple-zeta basis, in the DFT code, 5 runs (1 to 29 atoms): 4 to 90 s each on 8 vCPUs (AMD EPYC, Intel Xeon).", "search for open lines to the bond with the learned potential PET-MAD and D3(BJ) (81 atoms): 173 s on 16 vCPUs (Intel Xeon).", "r²SCAN+rVV10 search for a direct attack in the DFT code, with the learned potential PET-MAD choosing the steps, 5 runs (81 atoms): 776 to 2,198 s each on 16 vCPUs (AMD EPYC, Intel Xeon).", "first guesses at the step's saddles with the learned potential PET-MAD and D3(BJ) (81 atoms): 124 s on 16 vCPUs (Intel Xeon).", "relaxations with a learned potential, and not DFT (81 atoms): 18 s on one shared H100.", "checks of the proposed structures with the learned potential PET-MAD and D3(BJ) (81 atoms): 14 s on 8 vCPUs (AMD EPYC).", "search for an intact product with the learned potential PET-MAD and D3(BJ) (81 atoms): 441 s on 16 vCPUs (AMD EPYC).", "HSE06-D3(BJ) single point, with a search for lower electronic states (81 atoms): 1,016 s on 16 vCPUs (Intel Xeon).", "CCSD(T) of a molecule or a capped cluster in a triple-zeta basis, with MP2 in a quadruple-zeta one, in the DFT code, 2 runs (25 to 26 atoms): 758 to 4,452 s each on 32 vCPUs (Intel Xeon).", "CCSD(T) of a molecule or a capped cluster in a triple-zeta basis, with MP2 in a quadruple-zeta one, in the DFT code (1 atoms): 3 s on 8 vCPUs (AMD EPYC)."]}